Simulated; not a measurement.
{"title": "SiH₂Cl* → SiH₂* + Cl*, at the two atoms of one dimer (Si–SiH₂Cl and Si–Cl) on Si(001)-2×1, strained by +3.0% in its plane", "sort": "decomposition of an adsorbed fragment", "process": "epitaxy on Si from the vapour, or its doping, pretreatment or contamination", "equation": "SiH₂Cl* → SiH₂* + Cl*", "surface": "Si(001)-2×1, strained by +3.0% in its plane: rows of dimers, eight to a cell. It is clean but for the reacting site. The site is the two atoms of one dimer (Si and Si), of which the first bears SiH₂Cl and the second Cl. In the equation, * marks a group on the surface.", "series": [{"series": "decomposition of an adsorbed fragment, as the strain changes (reaction: SiH₂Cl* → SiH₂* + Cl*; crystal: Si; face: (001)-2×1; cover of the other sites: none; other atom's group: Cl; at the two atoms of one dimer (Si–SiH₂Cl and Si–Cl))", "what_changes": "the strain", "here": "strained by +3.0% in its plane"}, {"series": "decomposition of an adsorbed fragment, as the reaction changes (crystal: Si; face: (001)-2×1; cover of the other sites: none; other atom's group: Cl; strain: strained by +3.0% in its plane; at the two atoms of one dimer (Si–SiH₂Cl and Si–Cl))", "what_changes": "the reaction", "here": "SiH₂Cl* → SiH₂* + Cl*"}], "method": {"slab": "The slab has 7 atomic layers, and was built, before its strain, at the bulk's r²SCAN+rVV10 lattice constants. Its lowest two layers are held, as is the underside's ending of H. The top's reconstruction and cover were chosen, and weren't tested against others. For this record DFT relaxed all but the 64 held atoms of the slab's 149 (Si₁₁₃H₃₄Cl₂), in a periodic cell of 15.84 by 15.84 Å at 90° (2.51 nm²) that is 25 Å high.", "dft": "Plane-wave PAW DFT in our DFT code, with a cutoff of 510 eV (around which the plane waves fade out), the single k-point (0.25, 0.25), Gaussian smearing of 0.02 eV and a dipole correction. Structures were converged on r²SCAN+rVV10's own forces, to 0.03 eV/Å unless a doubt says otherwise, by our optimiser, in which a learned potential only chooses the next point. Each energy is then a single point with a search for lower electronic states, magnetic ones included. The values in HSE06-D3(BJ), rev-vdW-DF2 and RPBE are such single points on r²SCAN+rVV10's structures, and not those methods' own minima or saddles. RPBE has no dispersion term, so can put a state that dispersion binds, as it does a large adsorbed molecule, far too high.", "search": "Paths were searched with the potential PET-MAD (PET-MAD-S 1.6, learned from r²SCAN without spin), with D3(BJ) added. From 13 choices of reacting atoms it relaxed 104 poses with the bonds half made, tried to climb from 16 of them to saddles, and drove the bonds from 10 other starts, and found 13 paths, repeats included. The choices were of these sorts: the group's Cl moves to a surface Si atom that is two bonds from its site, and its Si atom bonds to a surface Si atom that is bonded to its site; the group's Cl moves to a surface Si atom that is two bonds from its site, and its Si atom bonds to a surface Si atom that is two bonds from its site; the group's Cl moves to a surface Si atom that is two bonds from its site, and its Si atom bonds to a surface Si atom that is three or more bonds from its site; the group's Cl moves to a surface Si atom that is three or more bonds from its site, and its Si atom bonds to a surface Si atom that is bonded to its site; the group's Cl moves to a surface Si atom that is three or more bonds from its site, and its Si atom bonds to a surface Si atom that is two bonds from its site; the group's Cl moves to a surface Si atom that is three or more bonds from its site, and its Si atom bonds to a surface Si atom that is three or more bonds from its site. 4 of the lowest paths were then tried in DFT. The record gives one that runs downhill from the gas if there is one, and otherwise the lowest, preferring those without side reactions. Each saddle has a negative curvature in DFT, and was followed down on both sides. A lower path, or another reaction altogether, may exist.", "zero_point_terms": "They are harmonic, from the vibrations of 13 atoms at and around the reacting bonds, with all the others held. Each is for r²SCAN+rVV10's own states, and needn't suit a method whose value is between others.", "warnings": "The optimiser's points go through the program's interface for dynamics, which can warn of a trajectory's energy whenever the search jumps to an unrelated structure. A real change of electronic state at a given structure shows against its single point, and is then listed as a doubt."}, "known_errors": ["This sort of step missed our check against measurements. Against a barrier that we estimated from the measured lifetime of SiH₃ on Si(001) and an assumed prefactor, with zero-point terms added and the lowest of our mechanisms, r²SCAN+rVV10 was 0.34 eV too low (36% of its size). On the same structures the error was 0.34 eV (37%) in HSE06-D3(BJ), 0.53 eV (56%) in rev-vdW-DF2, 0.40 eV (43%) in RPBE.", "In 94 random steps of this kind, a second search with two to four times the tries found a path more than 0.1 eV lower, or one with no barrier, in 6, where barriers averaged 1.0 eV. Six slower ones hadn't ended, and neither search can find a mechanism that wasn't among its routes.", "On our structures, mostly of non-metals, VASP's single points repeated 133 of r²SCAN+rVV10's barriers to 0.008 eV on average (1% of their mean size), and 159 reaction energies to 0.012 eV (1%). A finer k-mesh moved such values by under 0.01 eV on average (under 1%), and by 0.17 eV at most.", "Energies are electronic ones, extrapolated to no smearing, with no zero-point, thermal or entropy terms and no spin–orbit coupling. They hold for this slab and coverage, and the slab's size wasn't varied for this case."], "doubts": ["Some of these results are doubtful; see the notes after them."], "reacting_bonds": {"site_and_mechanism": "the group's Cl moves to a surface Si atom that is three or more bonds from its site, and its Si atom bonds to a surface Si atom that is two bonds from its site", "bonds_to_form": ["Cl147–Si10", "Si146–Si7"], "bonds_to_break": ["Si146–Cl147"]}, "outcome": "One saddle was found on the path.", "values": [{"quantity": "barrier", "definition": "The energy of the saddle less that of the surface before the step.", "eV": {"r²SCAN+rVV10": 0.79, "HSE06-D3(BJ)": 0.83, "rev-vdW-DF2": 0.69, "RPBE": 0.87}, "agreement": "The slab's 3 methods with dispersion span 0.14 eV, or 18% of r²SCAN+rVV10's value.", "zero_point_term_to_add_eV": {"r²SCAN+rVV10": -0.03}}, {"quantity": "reverse barrier", "definition": "The energy of the saddle less that of the path's end.", "eV": {"r²SCAN+rVV10": 1.5, "HSE06-D3(BJ)": 1.32, "rev-vdW-DF2": 0.88, "RPBE": 1.09}, "agreement": "The slab's 3 methods with dispersion span 0.62 eV, or 41% of r²SCAN+rVV10's value.", "zero_point_term_to_add_eV": {"r²SCAN+rVV10": -0.03}}, {"quantity": "reaction energy", "definition": "The energy of the path's end less that of the surface before the step. It's negative where the step releases energy. The product is the minimum in which this path ends, and may not be the lowest.", "eV": {"r²SCAN+rVV10": -0.7, "HSE06-D3(BJ)": -0.49, "rev-vdW-DF2": -0.2, "RPBE": -0.21}, "agreement": "The slab's 3 methods with dispersion agree on the sign, and span 0.50 eV, or 71% of r²SCAN+rVV10's value. RPBE, without dispersion, has the same sign as r²SCAN+rVV10.", "zero_point_term_to_add_eV": {"r²SCAN+rVV10": 0.0}}], "rate_constants": {"about": "log₁₀ of rates in s⁻¹ over one saddle at one site, by harmonic transition-state theory. Each takes its method's energies, and r²SCAN+rVV10's quantum vibrations of the atoms that the zero-point terms cover, with those under 50 cm⁻¹ raised to that. The spread is that of the methods with dispersion. It isn't the whole error, since tunnelling, other paths, anharmonic motion and the other atoms' entropy are left out. None is given where a barrier is too low for the theory, or from a molecule that the method binds by under 3kT. They haven't been checked against measurements, and aren't rates of growth or etching.", "tables": [{"of": "From the surface before the step over the saddle.", "rates": [{"celsius": 400, "log10_per_second": {"r²SCAN+rVV10": 6.2, "HSE06-D3(BJ)": 6.0, "rev-vdW-DF2": 7.0, "RPBE": 5.6}, "spread_in_decades": 1.0}, {"celsius": 600, "log10_per_second": {"r²SCAN+rVV10": 7.6, "HSE06-D3(BJ)": 7.4, "rev-vdW-DF2": 8.2, "RPBE": 7.1}, "spread_in_decades": 0.8}, {"celsius": 800, "log10_per_second": {"r²SCAN+rVV10": 8.4, "HSE06-D3(BJ)": 8.3, "rev-vdW-DF2": 8.9, "RPBE": 8.0}, "spread_in_decades": 0.6}, {"celsius": 1000, "log10_per_second": {"r²SCAN+rVV10": 9.0, "HSE06-D3(BJ)": 8.9, "rev-vdW-DF2": 9.4, "RPBE": 8.7}, "spread_in_decades": 0.5}]}, {"of": "Backwards from the path's end over the saddle.", "rates": [{"celsius": 400, "log10_per_second": {"r²SCAN+rVV10": 1.7, "HSE06-D3(BJ)": 3.1, "rev-vdW-DF2": 6.3, "RPBE": 4.8}, "spread_in_decades": 4.6}, {"celsius": 600, "log10_per_second": {"r²SCAN+rVV10": 4.3, "HSE06-D3(BJ)": 5.4, "rev-vdW-DF2": 7.9, "RPBE": 6.7}, "spread_in_decades": 3.6}, {"celsius": 800, "log10_per_second": {"r²SCAN+rVV10": 5.9, "HSE06-D3(BJ)": 6.8, "rev-vdW-DF2": 8.8, "RPBE": 7.8}, "spread_in_decades": 2.9}, {"celsius": 1000, "log10_per_second": {"r²SCAN+rVV10": 7.0, "HSE06-D3(BJ)": 7.7, "rev-vdW-DF2": 9.5, "RPBE": 8.7}, "spread_in_decades": 2.5}]}]}, "notes": ["The search met a form of the surface 0.09 eV below the one that it began from, and energies count from the lower. A state that doesn't share that form may be too high by about as much.", "A separate search over sites and conformers found no product of this equation alone that lies more than 0.05 eV below this path's.", "rev-vdW-DF2's values are less sure, since the program warned of the path's end (unconfirmed state)."], "states": {"about": "All of these are r²SCAN+rVV10's, unless a key names another method. An atom's number is its place in the cell, and a bonded neighbour is any atom within about 1.3 times the sum of the covalent radii, which at a saddle can be a mere contact. Energies count from the surface before the step, with any arriving gas far away. An imaginary wavenumber is from DFT's curvature along a direction that the optimiser's model gave, so its size is a lower limit. Stiff vibrations are the harmonic ones above 1300 cm⁻¹, of the atoms around the reacting bonds alone. Bader's charges are left out where their basins were doubtful, and on a slab with covalent bonds between like atoms, where their signs can mislead. Löwdin's are on another scale, and are too positive by the electrons that their orbitals miss, as their mean shows. Atoms' moments are Hirshfeld's. A slab's gap and edges are those of the whole thin slab at its k-points, surface states and underside included, so they aren't the material's own. Those points omit Γ, so they can overstate even the slab's gap, and serve only to compare states. The dipole is the whole cell's, and is positive where its positive end is on top.", "in_order": [{"state": "the surface before the step", "is": "a minimum", "energy_eV": 0.0, "lengths_Å": {"Cl147–Si10": 3.66, "Si146–Si7": 4.55, "Si146–Cl147": 2.08}, "stiff_vibrations_per_cm": [2220, 2235], "bonded_neighbours_Å": {"Si7": "Si8 2.30, Si19 2.39, Si23 2.40", "Si10": "Si9 2.33, Si26 2.36, Si22 2.36", "Si146": "H149 1.48, H148 1.48, Cl147 2.08, Si11 2.33", "Cl147": "Si146 2.08"}, "loewdin_charges_e": {"Si7": -0.11, "Si10": 0.23, "Si146": 0.65, "Cl147": -0.26, "mean of all atoms": 0.04}, "gap_eV": {"r²SCAN+rVV10": 0.37, "HSE06-D3(BJ)": 0.72}, "band_edges_from_the_vacuum_eV": {"r²SCAN+rVV10": {"highest_filled": -5.23, "lowest_empty": -4.86}, "HSE06-D3(BJ)": {"highest_filled": -5.39, "lowest_empty": -4.68}}, "dipole_e_Å": -0.37}, {"state": "the path's start", "is": "a minimum", "energy_eV": 0.0, "lengths_Å": {"Cl147–Si10": 3.66, "Si146–Si7": 4.55, "Si146–Cl147": 2.08}, "stiff_vibrations_per_cm": [2220, 2235], "bonded_neighbours_Å": {"Si7": "Si8 2.30, Si19 2.39, Si23 2.40", "Si10": "Si9 2.33, Si26 2.36, Si22 2.36", "Si146": "H149 1.48, H148 1.48, Cl147 2.08, Si11 2.33", "Cl147": "Si146 2.08"}, "loewdin_charges_e": {"Si7": -0.11, "Si10": 0.23, "Si146": 0.65, "Cl147": -0.26, "mean of all atoms": 0.04}, "gap_eV": {"r²SCAN+rVV10": 0.37, "HSE06-D3(BJ)": 0.72}, "dipole_e_Å": -0.37}, {"state": "the saddle", "is": "a saddle", "energy_eV": 0.79, "lengths_Å": {"Cl147–Si10": 2.28, "Si146–Si7": 3.17, "Si146–Cl147": 2.61}, "angles_deg": {"Si146–Cl147–Si10": 117, "Cl147–Si146–Si7": 150}, "imaginary_wavenumber_per_cm": 194, "stiff_vibrations_per_cm": [2210, 2247], "bonded_neighbours_Å": {"Si7": "Si8 2.35, Si23 2.40, Si19 2.43", "Si10": "Cl147 2.28, Si26 2.37, Si22 2.38, Si9 2.52", "Si146": "H148 1.48, H149 1.48, Si11 2.37, Cl147 2.61", "Cl147": "Si10 2.28, Si146 2.61"}, "loewdin_charges_e": {"Si7": -0.14, "Si10": 0.3, "Si146": 0.53, "Cl147": -0.2, "mean of all atoms": 0.04}, "gap_eV": {"r²SCAN+rVV10": 0.31, "HSE06-D3(BJ)": 0.64}, "dipole_e_Å": -0.25}, {"state": "the path's end", "is": "a minimum", "energy_eV": -0.7, "lengths_Å": {"Cl147–Si10": 2.08, "Si146–Si7": 2.42, "Si146–Cl147": 4.52}, "stiff_vibrations_per_cm": [2160, 2182], "bonded_neighbours_Å": {"Si7": "Si23 2.37, Si8 2.40, Si146 2.42, Si19 2.44", "Si10": "Cl147 2.08, Si26 2.38, Si22 2.39, Si9 2.42", "Si146": "H149 1.49, H148 1.49, Si11 2.41, Si7 2.42", "Cl147": "Si10 2.08"}, "loewdin_charges_e": {"Si7": 0.01, "Si10": 0.38, "Si146": 0.35, "Cl147": -0.24, "mean of all atoms": 0.04}, "moments_muB": {"cell": 0.0, "Si8": 0.57, "Si9": -0.57, "Si3": 0.42, "Si16": 0.41}, "gap_eV": {"r²SCAN+rVV10": 0.52, "HSE06-D3(BJ)": 0.85}, "dipole_e_Å": -0.3}]}, "structures": {"about": "Positions in Å of the reacting groups and the atoms that hold them, with the vacuum along +z. The slab is periodic in its plane, so two bonded atoms may be printed a cell apart. The minima and saddles are r²SCAN+rVV10's.", "the path's start": "Si7 8.62 3.98 14.92; Si8 10.84 3.93 14.32; Si9 0.73 7.92 15.00; Si10 2.96 7.92 14.34; Si11 8.62 7.92 14.73; Si19 8.03 2.08 13.62; Si22 3.83 5.84 13.62; Si23 8.04 5.90 13.60; Si26 3.83 9.99 13.62; Si146 7.79 7.99 16.91; Cl147 5.74 8.28 16.70; H148 7.98 6.73 17.66; H149 8.31 9.14 17.69", "the saddle": "Si7 8.56 4.15 14.92; Si8 10.83 3.96 14.34; Si9 0.85 7.91 15.21; Si10 3.31 7.91 14.65; Si11 8.45 7.81 14.65; Si19 7.99 2.15 13.68; Si22 3.86 5.87 13.57; Si23 8.07 5.87 13.33; Si26 3.83 9.96 13.57; Si146 7.00 6.64 16.12; Cl147 4.79 7.99 16.38; H148 6.09 5.67 15.48; H149 7.09 6.49 17.59", "the path's end": "Si7 8.70 4.21 14.78; Si8 11.09 4.03 14.71; Si9 0.85 7.91 14.73; Si10 3.27 7.91 14.74; Si11 8.68 7.68 14.78; Si19 8.01 2.11 13.73; Si22 3.86 5.89 13.61; Si23 8.10 5.94 13.28; Si26 3.83 9.94 13.61; Si146 8.00 5.94 16.31; Cl147 3.96 7.93 16.70; H148 6.51 5.93 16.26; H149 8.43 5.95 17.73"}, "notes_on_the_results": {"doubts": ["In at least one state a bare dimer is flat, with opposed spins, where the clean face's are buckled. ", "A lower electronic state turned up at the path's end, and was relaxed there. The path itself was followed in a higher one."]}, "run_times": ["relaxations with the learned potential PET-MAD and D3(BJ) (149 atoms): 42 s on 8 vCPUs (AMD EPYC).", "r²SCAN+rVV10 relaxation in our DFT code, with the learned potential PET-MAD choosing the steps, 15 runs (149 atoms): 81 to 5,153 s each on 16 vCPUs (AMD EPYC, Intel Xeon).", "r²SCAN+rVV10 single point in our DFT code, with a search for lower electronic states, 22 runs (149 atoms): 191 to 1,575 s each on 16 vCPUs (AMD EPYC, Intel Xeon).", "search for the step's paths with the learned potential PET-MAD and D3(BJ) (149 atoms): 4,944 s on 16 vCPUs (AMD EPYC).", "r²SCAN+rVV10 search for saddles and their ends in our DFT code, with the learned potential PET-MAD choosing the steps, 2 runs (149 atoms): 1,799 to 3,714 s each on 16 vCPUs (AMD EPYC, Intel Xeon).", "rev-vdW-DF2 single point in our DFT code, with a search for lower electronic states (149 atoms): 77 s on 16 vCPUs (AMD EPYC).", "RPBE single point in our DFT code, with a search for lower electronic states (149 atoms): 97 s on 16 vCPUs (AMD EPYC).", "HSE06-D3(BJ) single point in our DFT code, with a search for lower electronic states (149 atoms): 23 s on one H200.", "rev-vdW-DF2 single points on 3 structures in our DFT code, with a search for lower electronic states, 2 runs (149 atoms): 816 to 888 s each on 16 vCPUs (AMD EPYC, Intel Xeon).", "RPBE single points on 3 structures in our DFT code, with a search for lower electronic states, 2 runs (149 atoms): 485 to 625 s each on 16 vCPUs (AMD EPYC).", "HSE06-D3(BJ) single points on 3 structures in our DFT code, with a search for lower electronic states (149 atoms): 71 s on one H200.", "r²SCAN+rVV10 force constants by finite differences in our DFT code, 8 runs (149 atoms): 813 to 7,178 s each on 16 vCPUs (AMD EPYC, Intel Xeon).", "HSE06-D3(BJ) single points on 3 structures in our DFT code, with a search for lower electronic states (149 atoms): 83 s on one H100.", "search for the lowest product with the learned potential PET-MAD and D3(BJ) (149 atoms): 424 s on 16 vCPUs (AMD EPYC)."]}